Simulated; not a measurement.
{"formula": "La2Mg12Ga7", "space_group": "P-3", "property": "electric field gradients and quadrupole couplings", "method": {"name": "r²SCAN", "program": "dft", "known_error": "In our tests on 74 crystals, 83 quadrupole couplings of various elements lay typically 10% from the measured ones, and within 25% four times in five, though small ones can be far off."}, "notes": ["The gradients are for atoms at rest. Vzz is the tensor's principal value of largest size. A coupling is the size of eQVzz/h, for the isotope's tabulated quadrupole moment Q (Stone, IAEA, INDC(NDS)-0833, 2021). A site's number counts its element's sites in the structure's order."], "caution": "Some of these results are doubtful; see the notes after them.", "values": {"sites": {"La": {"Vzz_1e21_V_per_m2": -6.26, "asymmetry": 0.0, "isotope": "139La", "quadrupole_coupling_size_MHz": 31.2, "highest_NQR_line_MHz": 6.68}, "Mg1": {"Vzz_1e21_V_per_m2": -0.48, "asymmetry": 0.08, "isotope": "25Mg", "quadrupole_coupling_size_MHz": 2.3, "highest_NQR_line_MHz": 0.688}, "Mg2": {"Vzz_1e21_V_per_m2": 0.87, "asymmetry": 0.25, "isotope": "25Mg", "quadrupole_coupling_size_MHz": 4.2, "highest_NQR_line_MHz": 1.25}, "Ga1": {"Vzz_1e21_V_per_m2": 8.47, "asymmetry": 0.0, "Vzz_axis": "along c", "isotope": "69Ga", "quadrupole_coupling_size_MHz": 35.0, "highest_NQR_line_MHz": 17.5}, "Ga2": {"Vzz_1e21_V_per_m2": -1.35, "asymmetry": 0.7, "Vzz_axis": "at 85° to its shortest bond (to Mg)", "isotope": "69Ga", "quadrupole_coupling_size_MHz": 5.57, "highest_NQR_line_MHz": 3.0}}}, "structure": {"cell": {"a": 11.086, "c": 4.326}, "sites": [["La", "2d", "1/3", "2/3", 0.2409], ["Mg", "6g", 0.0444, 0.4295, 0.749], ["Mg", "6g", 0.1104, 0.264, 0.2501], ["Ga", "1a", 0, 0, 0], ["Ga", "6g", 0.131, 0.7093, 0.7468]], "relaxed_in": "r²SCAN", "starting_structure": "a calculated one from the Alexandria database"}, "ground_state": {"method": "r²SCAN", "program": "dft", "energy_above_hull_meV_per_atom": 27, "magnetic_order": "none"}, "notes_on_the_results": {"notes": ["At Ga2, a coarser mesh of k-points changes the gradient by 7%.", "By Löwdin's projections, Ga1's p orbital along the axis of Vzz holds 0.97 electrons, and the two across it 1.18 each on average; Ga2's p orbital along the axis of Vzz holds 1.18 electrons, and the two across it 1.17 each on average. These counts move charge from anions to cations, so they compare only between sites with like neighbours, and to about 0.03 electron. In our tests such counts followed large changes of a gradient, but not always those of about 10%.", "At La, Mg1 and Mg2, a coarser mesh of k-points may change the gradient by up to a quarter, or by 0.04 × 10²¹ V/m² where it is small."]}, "run_times": {"this_property": ["r²SCAN single point with electric field gradients, 2 runs (21 atoms): 15 s (252 k-points) and 17 s (486 k-points) on 16 vCPUs (AMD EPYC).", "r²SCAN single point (21 atoms, 252 k-points): 65 s on 16 vCPUs (Intel Xeon).", "Together these used 26 vCPU-minutes."]}}